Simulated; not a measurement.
{"formula": "Rb2TlTeS", "space_group": "P2_1/m", "property": "relaxed structure and formation energy", "method": {"name": "r²SCAN+rVV10", "program": "dft"}, "notes": ["The values with spin–orbit coupling rest on a further run, with no atom moved. All the others leave it out.", "The hull is built from a list of measured and predicted phases of these elements, in the same method. Most of those were relaxed by a learned potential and then loosely by DFT, which in a few left the potential's cell as it was.", "Without spin–orbit coupling, which lowers free atoms of Tl, Pb, Bi and Po, the cohesive energy is too high.", "The states at the Fermi level are averaged over about 0.1 eV.", "A label such as Rb1 counts that element's sites, in the structure's order.", "The formation energy is relative to bcc Rb, hcp Tl, trigonal Te and orthorhombic S₈.", "Our list of phases has no other structure of this formula, so none was compared."], "caution": "Some of these results are doubtful; see the notes after them.", "structure": {"cell": {"a": 7.73, "b": 5.582, "c": 8.314, "beta": 92.32}, "sites": [["Rb", "2e", 0.1316, 0.25, 0.4504], ["Rb", "2e", 0.2161, 0.25, 0.999], ["Tl", "2e", 0.5524, 0.25, 0.6743], ["Te", "2e", 0.5998, 0.25, 0.2939], ["S", "2e", 0.8722, 0.25, 0.7674]], "relaxed_in": "r²SCAN+rVV10", "before_relaxation": {"source": "a calculated one from the Alexandria database", "space_group": "P2_1/m", "cell": {"a": 7.878, "b": 5.59, "c": 9.368, "beta": 101.05}, "sites": [["Rb", "2e", 0.1188, 0.25, 0.3661], ["Rb", "2e", 0.2417, 0.25, 0.9777], ["Tl", "2e", 0.5287, 0.25, 0.6687], ["Te", "2e", 0.6248, 0.25, 0.3381], ["S", "2e", 0.8343, 0.25, 0.8265]]}}, "values": {"formation_energy_eV_per_atom": -0.936, "energy_above_hull_meV_per_atom": 18, "cohesive_energy_eV_per_atom": 2.85, "band_gap_eV": 0.0, "states_at_fermi_level_per_eV_per_atom": 0.12, "unenhanced_sommerfeld_coefficient_mJ_per_K2_per_mol_of_atoms": 0.28, "density_g_per_cm3": 4.96, "volume_Å3_per_atom": 35.84, "magnetic_order": "none", "formation_energy_with_spin_orbit_eV_per_atom": -0.93, "band_gap_with_spin_orbit_eV": 0.0, "states_at_fermi_level_with_spin_orbit_per_eV_per_atom": 0.12, "dimensions_of_bonding": 3, "is_polar": false, "nearest_neighbours_Å": {"Tl–S": 2.56, "Tl–Te": 3.04, "Rb–S": 3.22}, "neighbours": {"Rb1": "3 S (2 at 3.33 and 1 at 3.38 Å), 3 Rb (2 at 3.57 and 1 at 3.84 Å), 3 Tl (1 at 3.68 and 2 at 3.88 Å) and 4 Te (1 at 3.89, 2 at 4.03 and 1 at 4.26 Å)", "Rb2": "3 S (1 at 3.22 and 2 at 3.48 Å), 3 Te (1 at 3.77 and 2 at 4.00 Å), 1 Tl at 3.82 Å and 1 Rb at 3.84 Å [RbS₃Te₃ octahedron, angles 79 to 107°]", "Tl": "1 S at 2.56 Å and 3 Te (2 at 3.04 and 1 at 3.20 Å) [TlSTe₃, with angles of 98, 99, 110 and 133°]", "Te": "3 Tl (2 at 3.04 and 1 at 3.20 Å) and 7 Rb at 3.77 to 4.26 Å", "S": "1 Tl at 2.56 Å and 6 Rb at 3.22 to 3.48 Å"}, "lowest_mixture_of_other_formulas": [{"formula": "Rb3TlS3", "space_group": "C2/m", "share_of_atoms": 0.467, "formation_energy_eV_per_atom": -1.065, "structure_is_by_analogy": true}, {"formula": "RbTlTe", "space_group": "Pnma", "share_of_atoms": 0.3, "formation_energy_eV_per_atom": -0.794, "structure_is_from": "Alexandria"}, {"formula": "Rb3TlTe3", "space_group": "P2_1/c", "share_of_atoms": 0.233, "formation_energy_eV_per_atom": -0.936, "structure_is_from": "Alexandria"}], "energy_above_that_mixture_meV_per_atom": 18}, "notes_on_the_results": {"notes": ["DFT reaches this structure both by itself and after a learned potential has taken the relaxation's first steps. No distortion of lower symmetry was looked for, except any that an order of spins or orbitals brings, so the crystal may be unstable against one.", "The crystal's relaxation moved far from the starting structure.", "Through its 3 Te and 1 S, Tl shares edges with 2 Tl, and corners with 2 Tl (Tl–Te–Tl 133°). That count leaves out Rb.", "No moments survive from a start with parallel spins."], "on_the_method": {"known_error": "On compounds with a large volume per atom in our tests, it missed measured formation enthalpies by 0.06 eV per atom and volumes by 1.7% on average. Its competing phases and elements may have used any of our builds. Put on one zero, their energies agreed within 0.13 meV per atom in nine of ten, but about one magnetic run in fifty ended in another state."}}, "run_times": {"relaxation_and_ground_state": ["The learned potential PET-MAD, first guess at the structure, which DFT may not use (10 atoms): 13 s on 4 vCPUs (Intel Xeon).", "r²SCAN+rVV10 single point, 3 runs (10 atoms): from 17 s (24 k-points, spin-polarised) to 31 s (96 k-points, light settings) on 4 vCPUs (Intel Xeon), summing to 66 s.", "r²SCAN+rVV10 single point (10 atoms, 96 k-points, spin-polarised, light settings): 10 s on 16 vCPUs (Intel Xeon).", "r²SCAN+rVV10 relaxation, 4 runs (10 atoms): from 8 s (48 k-points, 2 steps) to 22 s (40 k-points, 7 steps) on 16 vCPUs, summing to 54 s.", "r²SCAN+rVV10 single point with band energies (10 atoms, 128 k-points, bands at 191 k-points): 7 s on 16 vCPUs (AMD EPYC).", "r²SCAN+rVV10 single point with density of states (10 atoms, 54 k-points, 432-point k-mesh for the density of states): 21 s on 16 vCPUs (Intel Xeon).", "r²SCAN+rVV10+SOC single point with density of states (10 atoms, 54 k-points, 432-point k-mesh for the density of states): 39 s on 16 vCPUs (Intel Xeon).", "Together these used 40 vCPU-minutes."]}}